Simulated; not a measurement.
{"formula": "Cr5NiIr6", "space_group": "Immm", "property": "Bader charges", "method": {"name": "r²SCAN, with Bader's analysis of the density", "program": "our DFT code", "known_error": "In our tests on over 100 crystals, our DFT code's and VASP's mean charges of an element differed by 0.01 e in the median, and by about 0.3 e at most, in perchlorates, where our DFT code's match a calculation with all the electrons."}, "notes": ["Sites are numbered by element in the order of the structure's list, and are given only where an element's atoms differ by 0.05 e or more.", "A Bader charge is not an oxidation state: in a salt it's usually smaller, and in an alloy it also counts how the atoms share the space.", "Our own script averages the atoms' charges, and gives any maximum of the density on a bond between two like atoms of a non-metal or metalloid to those atoms.", "Electrons between the atoms, as in an electride, count as an atom's unless the density has a maximum there.", "The values leave out spin–orbit coupling.", "The remaining notes are on the crystal's structure and ground state.", "r²SCAN puts the magnetic metals Cr, Fe and Co too low in energy beside many of their compounds, so one that has been made can seem unstable, most of all where that element is among its competing phases.", "r²SCAN can give a metal moments that are too large, or that the real one lacks, and can choose the wrong order.", "r²SCAN's large moments on Cr made several metals' volumes over 5% too large in our tests."], "values": {"mean_charges_e": {"Cr": 0.97, "Ni": 0.15, "Ir": -0.83}, "charges_of_unlike_sites_e": {"Cr1": 0.93, "Cr2": 1.01, "Cr3": 0.96, "Ir1": -0.79, "Ir2": -0.85}, "mean_basin_volumes_Å3": {"Cr": 9.4, "Ni": 10.2, "Ir": 17.2}}, "structure": {"cell": {"a": 3.82, "b": 7.346, "c": 11.445}, "sites": [["Cr", "2a", 0, 0, 0], ["Cr", "4i", 0, 0, 0.3317], ["Cr", "4j", 0.5, 0, 0.1626], ["Ni", "2d", 0.5, 0, 0.5], ["Ir", "4h", 0, 0.2419, 0.5], ["Ir", "8l", 0, 0.2554, 0.165]], "relaxed_in": "r²SCAN", "starting_structure": "a calculated one from the Alexandria database"}, "ground_state": {"method": "r²SCAN", "program": "our DFT code", "energy_above_hull_meV_per_atom": 14, "magnetic_order": "antiferromagnetic"}, "run_times": {"this_property": ["Our DFT code, r²SCAN single point with Bader charges (24 atoms, 270 k-points, spin-polarised): 2.1 min on 16 vCPUs (Intel Xeon)."]}}